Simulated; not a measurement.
{"formula": "Sc5Co2", "space_group": "C2/c", "property": "magnetic ground state among collinear orders", "method": {"name": "r²SCAN", "program": "dft", "known_error": "On metals of V to Ni other than oxides and halides in our tests, it told rightly whether a magnet has a net moment or is an antiferromagnet in 82 of 96, made strong magnets' net moments 14% too large on average, and gave moments to 13 of 22 that have no magnetic order. Its competing phases and elements may have used any of our builds. Put on one zero, their energies agreed within 0.13 meV per atom in nine of ten, but about one magnetic run in fifty ended in another state."}, "notes": ["r²SCAN puts the magnetic metals Cr, Fe and Co too low in energy beside many of their compounds, so one that has been made can seem unstable, most of all where that element is among its competing phases."], "values": {"magnetic_order": "none", "kind_of_order_is_decided_in_this_method": true, "net_moment_μB_per_formula_unit": 0.0}, "structure": {"cell": {"a": 14.677, "b": 5.906, "c": 6.383, "beta": 96.29}, "sites": [["Sc", "4e", 0, 0.0719, 0.25], ["Sc", "8f", 0.0933, 0.3824, 0.913], ["Sc", "8f", 0.2182, 0.0659, 0.3166], ["Co", "8f", 0.1112, 0.2187, 0.5699]], "relaxed_in": "r²SCAN", "starting_structure": "a calculated one from the Alexandria database"}, "ground_state": {"method": "r²SCAN", "program": "dft", "energy_above_hull_meV_per_atom": 38}, "notes_on_the_results": {"notes": ["No state is clearly lower than this one, of those found from 13 collinear starts."]}}